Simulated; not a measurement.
{"step": "Al(CH3CH(CH2)CH3)3* → Al(CH3CH(CH2)CH3)2* + CH3CH(CH2)CH3*", "abbreviations": {"CH3CH(CH2)CH3": "isobutyl, C4H9"}, "face": "NiAl(100)", "about": "Part of a network of reactions for the thermal atomic layer deposition of NiAl on itself. The slab was cut from the crystal at rev-vdW-DF2's lattice (a = 2.881 Å), and is 8.6 Å thick, with its lowest 57% of atoms held and Al outermost. In rev-vdW-DF2 its surface energy is 26% above that of the lowest face that was tried, (110), at chemical potentials midway between those of the film's equilibria with its two neighbouring solids. In rev-vdW-DF2's tests of this slab with Cl, CO and an adatom, a finer k-mesh than the energies' moved an energy of adsorption by up to 0.02 eV (1.4%), a wider cell (where the site was the same) by 0.007 eV (0.4%), and more held layers by 0.03 eV (1.9%), where the percentages are of those energies' mean size.", "method": "Plane-wave PAW DFT in our DFT code. rev-vdW-DF2 made the structures and vibrations, from starts that learned potentials proposed, and r²SCAN+rVV10, optB88-vdW and RPBE are single points on those structures. optB88-vdW is close kin to rev-vdW-DF2, so their agreement shows little, and RPBE has no dispersion, so it binds large fragments too weakly. A star marks what is adsorbed. Each fragment is alone in its cell on a clean face, where a film that grows is crowded and rough. Energies are electronic, with no zero-point energy unless they say so. The slab is Al72Ni54, with its lowest 72 atoms held, in a cell of 1.49 nm² by 27.5 Å, with a dipole correction. Its k-mesh is 2×2 shifted for structures and 3×3 shifted for energies, which are extrapolated from a Gaussian smearing of 0.2 eV. Each energy had a search for lower electronic states. rev-vdW-DF2's also tested for a magnet, and the other methods have spin only where it found one. Wavenumbers are with the slab held still, so by the reduced mass the stretch of a bond to one of its atoms is too low, by up to about half where that atom is much the lighter. Reactants and products are each at their lowest found, and apart, from runs that aren't among those timed here. For a metal complex that any cycle doses, a whole silane, H2, O2, O3 and N2O, that is only among the forms in which it lands from the gas. Free molecules and solids were relaxed in rev-vdW-DF2 too, in cells and meshes of their own, and each method has one cutoff for them and the slab. Atoms count as bonded within 1.22 times the sum of their covalent radii plus 0.1 Å, and hollows of different stacking aren't told apart.", "search": "The learned potential PET-MAD began 18 scans and 40 guesses with the bonds half made, and refined the lowest, which it also tried at 24 other places. Another learned potential climbed from 32 copies of the lowest tops. DFT tried 3 of the lowest paths, and a lower one may exist. Moves between sites and conformers are taken to be faster than the step. One calculator jumped between all these structures, which is the likely cause of any warning on its trajectory's energy.", "known_errors": ["Against 15 barriers of small molecules on Ru, Rh, Ir and NiAl, derived from measurements (three are those of functionals that match molecular beams, one of them RPBE), the mean absolute error was 0.41 eV (46% of the mean size) in rev-vdW-DF2, 0.50 (55%) in r²SCAN+rVV10, 0.35 (39%) in optB88-vdW and 0.16 (18%) in RPBE. On average rev-vdW-DF2 put the 7 from the gas 0.56 eV (77%) too low, the 5 splittings on the surface 0.29 eV (31%) too low and the 3 recombinations 0.28 eV (22%) too high. In rev-vdW-DF2, 29 differences between them of over 0.2 eV (0.87 on average) were 58% off, and 86% had the right sign. So rev-vdW-DF2 missed our pass mark (0.2 eV and 25%, with differences under 50% off and 85% right in sign). RPBE met it. Trends between faces are barely tested. No measured case had a halogen, a precursor or a large ligand, or was on Mo or a silicide.", "In all 26 whole reactions that were checked against tabulated enthalpies (of metal halides, carbonyls and RuO₄), all four methods put the way from the gaseous precursor to the film too far uphill, by a mean 1.6 to 1.9 eV a molecule (47% to 57% of the mean size). Their spread doesn't show this error, and how it's shared among the steps is unknown.", "A random 162 steps were searched again on PET-MAD alone, about three times as hard and from another seed. In rev-vdW-DF2 its top was over 0.1 eV lower (about 14% of a typical barrier) in 24, and that much higher in 11. Only 10 of the lower ones were converged saddles that lead to the products, and those were at most 0.5 eV lower.", "As a test of the program alone, VASP made r²SCAN+rVV10 single points on the same structures for 1099 steps of smaller fragments without spin. Its barriers differed from our DFT code's by a mean 0.004 eV (0.6% of their mean size), and by at most 0.03."], "outcome": "The top is a saddle that was converged on DFT's forces, with a negative curvature along its mode. DFT relaxations from its two sides gave the structures before and after it. Those could stop at 0.05 eV/Å, so either may be a shelf and no true minimum.", "top_above_the_reactants_eV": {"rev-vdW-DF2": 0.03, "r²SCAN+rVV10": 0.07, "optB88-vdW": 0.02, "RPBE": -0.03, "range": "0.10 eV, of values near zero (0.05 eV without RPBE)"}, "top_above_the_free_molecule_eV": {"rev-vdW-DF2": -1.75, "r²SCAN+rVV10": -1.84, "optB88-vdW": -1.91, "RPBE": 0.12, "range": "2.03 eV, 144% of their mean size (0.16 eV without RPBE)", "signs": "differ, but only by RPBE's"}, "reaction_energy_eV": {"rev-vdW-DF2": -0.98, "r²SCAN+rVV10": -1.02, "optB88-vdW": -0.91, "RPBE": -1.28, "range": "0.37 eV, 35% of their mean size (0.11 eV without RPBE)", "signs": "agree"}, "rates": {"about": "By transition-state theory, at kT/h over the highest in free energy of the top and the two sides, with no tunnelling, diffusion or count of equivalent paths. Where two fragments meet, a constant is per site, and is to be multiplied by both coverages. The adsorbate's atoms vibrate harmonically on a rigid slab, with imaginary modes and those under 50 cm⁻¹ raised to that, which understates the entropy of what is loosely bound.", "°C": [200, 300, 400], "forward": {"rev-vdW-DF2_zero_point_change_to_the_top_eV": 0.0, "rev-vdW-DF2_prefactor_over_the_top_at_300_°C_per_s": "4.4e+12", "log10_rate_constant_per_s": {"rev-vdW-DF2": [12.3, 12.3, 12.4], "r²SCAN+rVV10": [11.8, 12.0, 12.1], "optB88-vdW": [12.4, 12.4, 12.5], "RPBE": [12.9, 12.9, 12.9], "range": [1.1, 0.9, 0.8], "range_without_RPBE": [0.6, 0.4, 0.4]}}, "backward": {"rev-vdW-DF2_zero_point_change_to_the_top_eV": 0.0, "rev-vdW-DF2_prefactor_over_the_top_at_300_°C_per_s": "6.2e+11", "log10_rate_constant_per_s": {"rev-vdW-DF2": [1.0, 2.9, 4.2], "r²SCAN+rVV10": [0.2, 2.2, 3.6], "optB88-vdW": [1.9, 3.6, 4.8], "RPBE": [-1.5, 0.8, 2.4], "range": [3.4, 2.8, 2.4], "range_without_RPBE": [1.7, 1.4, 1.2]}}, "from_the_gas": {"about": "Of an ideal gas that is trapped at every collision, and then either leaves or takes this step, on 15 sites a nm².", "collisions_per_site_and_s_at_10_Pa": [5700.0, 5200.0, 4800.0], "log10_chance_per_collision": {"rev-vdW-DF2": [0.0, 0.0, 0.0], "r²SCAN+rVV10": [0.0, 0.0, 0.0], "optB88-vdW": [0.0, 0.0, 0.0], "RPBE": [-7.8, -7.6, -7.4], "range": [7.8, 7.6, 7.4], "range_without_RPBE": [0.0, 0.0, 0.0]}}}, "in_rev-vdW-DF2": {"apart": {"Al(CH3CH(CH2)CH3)3*": "Al to 2 Al; C to 1 Al", "Al(CH3CH(CH2)CH3)2*": "Al to 4 Al; C to 1 Al", "CH3CH(CH2)CH3*": "C to 1 Al"}, "along_the_path": {"before": {"eV_against_the_top_on_the_structures_mesh": -0.01, "parting_Al1–C2_Å": 2.31, "bonded": "Al to 2 Al; C to 1 Al"}, "top": {"eV_against_the_top_on_the_structures_mesh": 0.0, "parting_Al1–C2_Å": 2.56, "bonded": "Al to 2 Al; C to 1 Al"}, "after": {"eV_against_the_top_on_the_structures_mesh": -0.64, "parting_Al1–C2_Å": 4.54, "bonded": "Al to 2 Al; C to 1 Al"}}, "at_the_top": {"bonds_to_the_slab_Å": {"Al1–Al(s)": [2.6, 3.12], "C2–Al(s)": [2.11]}, "own_bonds_Å": {"C2–C5": 1.55, "C5–C7": 1.53, "C5–C11": 1.53, "Al1–C15": 2.01, "C15–C18": 1.54, "C18–C20": 1.52, "C18–C24": 1.53, "Al1–C28": 2.01, "C28–C31": 1.53, "C31–C33": 1.53, "C31–C37": 1.53}, "bader_charge_e": "not given, as its basins were doubtful", "work_function_eV": {"clean": 4.24, "with_it": 3.84}, "largest_move_of_a_slab_atom_Å": 0.31, "wavenumbers_cm-1": "37i 38 42 50 60 69 76 85 88 90 95 103 134 145 166 179 197 199 232 236 244 247 258 272 283 326 343 358 376 381 396 422 425 499 553 580 601 617 648 799 801 803 875 882 898 920 933 935 939 940 941 979 982 1003 1039 1041 1046 1127 1131 1143 1149 1152 1156 1166 1178 1192 1233 1241 1254 1269 1286 1319 1337 1341 1343 1356 1358 1359 1367 1382 1393 1418 1420 1422 1428 1428 1429 1439 1440 1443 1444 1445 1446 2518 2526 2797 2877 2883 2898 2899 2900 2907 2915 2918 2918 2926 2933 2941 2957 2965 2966 2972 2977 2980 2983 2986 2987 2991 2992 2999", "structure_Å": "Al1 0.00 0.00 2.61; C2 -1.23 -2.23 2.30; H3 -0.18 -2.50 2.52; H4 -1.61 -3.19 1.89; C5 -2.01 -2.05 3.63; H6 -1.63 -1.18 4.19; C7 -1.78 -3.29 4.51; H8 -2.30 -3.18 5.48; H9 -0.71 -3.45 4.71; H10 -2.18 -4.19 4.01; C11 -3.50 -1.83 3.40; H12 -3.95 -2.71 2.89; H13 -3.70 -0.95 2.77; H14 -4.03 -1.69 4.35; C15 1.34 -0.79 3.87; H16 1.45 -0.08 4.72; H17 0.88 -1.69 4.32; C18 2.74 -1.13 3.33; H19 2.64 -1.41 2.24; C20 3.66 0.08 3.38; H21 3.22 0.95 2.86; H22 4.64 -0.13 2.92; H23 3.85 0.38 4.43; C24 3.38 -2.34 4.01; H25 3.52 -2.15 5.09; H26 2.74 -3.23 3.91; H27 4.36 -2.58 3.57; C28 -1.39 1.20 3.43; H29 -2.40 0.89 3.12; H30 -1.35 1.05 4.53; C31 -1.22 2.69 3.15; H32 -1.24 2.82 2.02; C33 0.14 3.22 3.60; H34 0.27 4.29 3.35; H35 0.97 2.67 3.14; H36 0.24 3.11 4.70; C37 -2.36 3.55 3.68; H38 -2.40 3.48 4.78; H39 -2.24 4.61 3.40; H40 -3.33 3.20 3.29; Al(s) 0.67 0.42 0.13; Al(s) -1.38 -1.58 0.29"}}, "notes": ["Whatever has over nine atoms other than H is in a wider cell than the rest. Each energy is taken against its own cell's clean slab.", "In RPBE the reactant lies above the free molecule at this structure, so that method's rates here mean little.", "In RPBE the top lies below the reactants or the products, so the barrier is only the rise to the higher of those."], "run_times": ["a search for a fragment's poses with the learned potential PET-MAD (166 atoms): 2,077 s on 16 vCPUs (AMD EPYC).", "a search for a step's saddles with the learned potential PET-MAD (166 atoms): 1,306 s on 16 vCPUs (Intel Xeon).", "rev-vdW-DF2 search for a saddle and its ends in our DFT code, with the learned potential PET-MAD choosing the steps, 2 runs (166 atoms): 302 to 3,154 s each on 16 vCPUs (Intel Xeon).", "rev-vdW-DF2 relaxation of a slab in our DFT code (126 atoms): 69 s on 16 vCPUs (Intel Xeon).", "rev-vdW-DF2 single point on a slab in our DFT code, with a search for lower electronic states, 3 runs (126 to 166 atoms): 41 to 1,983 s each on 16 vCPUs (AMD EPYC, Intel Xeon).", "r²SCAN+rVV10 single point on a slab in our DFT code, with a search for lower electronic states, 2 runs (126 to 166 atoms): 311 to 335 s each on 16 vCPUs (AMD EPYC, Intel Xeon).", "optB88-vdW single point on a slab in our DFT code, with a search for lower electronic states, 2 runs (126 to 166 atoms): 259 to 268 s each on 16 vCPUs (Intel Xeon).", "RPBE single point on a slab in our DFT code, with a search for lower electronic states, 2 runs (126 to 166 atoms): 89 to 196 s each on 16 vCPUs (AMD EPYC, Intel Xeon).", "searches for saddles and their ends with a learned potential, and not DFT (166 atoms): 24 s on one shared H100.", "rev-vdW-DF2 force constants of an adsorbate by finite differences in our DFT code, 7 runs (166 atoms): 1,036 to 2,963 s each on 16 vCPUs (AMD EPYC, Intel Xeon)."]}